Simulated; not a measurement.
{"formula": "MgIn2Se4", "space_group": "R-3m", "property": "Seebeck coefficient against doping and temperature", "of": {"carriers": "electrons"}, "method": {"name": "Boltzmann equation at a constant relaxation time, on HSE06's bands with spin–orbit coupling, as our own script fitted them to its levels and r²SCAN's", "program": "The DFT code and BoltzTraP2 26.3.1", "known_error": "In our tests on 16 doped crystals with gaps under 1 eV in r²SCAN, it missed 66 measured coefficients by 20 μV/K in the median, and nine in ten by under 70. Our checks add no k-points between the lines that a note describes, so a value can occasionally be off by several times what they show, above all where many bands cross near an edge, as in a supercell."}, "notes": ["Each mass is that of one parabolic band with as many electrons and the same conductivity or Seebeck coefficient.", "The values without an axis are for grains of all orientations side by side.", "While one sign of carrier conducts, the coefficient depends on how the relaxation time changes with energy, and not on its length. The second set of values has scattering in proportion to the density of states, which in doped crystals missed measurements by more, nearly always falling short, and sometimes had the wrong sign.", "The highest power factor is sought among the dopings of 10¹⁷ to 10²¹ per cm³ that give the coefficient the carriers' own sign, and leave the Fermi level within 0.5 eV of the gap.", "Doping only moves the Fermi level in the static crystal's bands, which is crude at 10²¹ per cm³. Phonon drag and polarons are left out, and whether the crystal can be so doped or so heated isn't calculated."], "caution": "Some of these results are doubtful; see the notes after them.", "values": {"net_doping_per_cm3": [1e+18, 1e+19, 1e+20, 1e+21], "seebeck_coefficient_microvolt_per_K": {"300 K": [-248, -90, -24, null], "600 K": [-338, -157, -48, null], "900 K": [-394, -206, -71, null]}, "seebeck_coefficient_with_scattering_by_density_of_states_microvolt_per_K": {"300 K": [-202, -56, -5, null], "600 K": [-285, -108, -11, null], "900 K": [-335, -149, -22, null]}, "seebeck_coefficient_by_axis_microvolt_per_K": {"a": {"300 K": [-249, -91, -26, null], "600 K": [-339, -158, -52, null], "900 K": [-396, -208, -76, null]}, "c": {"300 K": [-248, -89, -20, null], "600 K": [-336, -154, -38, null], "900 K": [-388, -200, -55, null]}}, "conductivity_over_relaxation_time_1e18_per_ohm_m_s": {"300 K": [0.19, 1.7, 12, null], "600 K": [0.17, 1.6, 12, null], "900 K": [0.16, 1.5, 12, null]}, "conductivity_over_relaxation_time_by_axis_1e18_per_ohm_m_s": {"a": {"300 K": [0.2, 1.8, 14, null], "600 K": [0.18, 1.7, 13, null], "900 K": [0.17, 1.6, 13, null]}, "c": {"300 K": [0.17, 1.5, 10, null], "600 K": [0.15, 1.4, 9.6, null], "900 K": [0.14, 1.3, 9.1, null]}}, "undoped_seebeck_coefficient_microvolt_per_K": {"600 K": -855, "900 K": -572}, "undoped_seebeck_coefficient_with_scattering_by_density_of_states_microvolt_per_K": {"600 K": -969, "900 K": -636}, "undoped_seebeck_coefficient_by_axis_microvolt_per_K": {"a": {"600 K": -792, "900 K": -529}, "c": {"600 K": -1022, "900 K": -690}}, "undoped_conductivity_over_relaxation_time_1e18_per_ohm_m_s": {"600 K": 6.1e-05, "900 K": 0.005}, "undoped_conductivity_over_relaxation_time_by_axis_1e18_per_ohm_m_s": {"a": {"600 K": 6.7e-05, "900 K": 0.0055}, "c": {"600 K": 5e-05, "900 K": 0.0041}}, "undoped_carriers_of_each_sign_per_cm3": {"600 K": 330000000000000.0, "900 K": 2.9e+16}, "fermi_level_above_the_conduction_band_bottom_eV": {"300 K": [0.0, 0.11, 0.43, null], "600 K": [-0.07, 0.08, 0.42, null], "900 K": [-0.16, 0.04, 0.41, null]}, "conductivity_mass_in_electron_masses": {"300 K": [0.15, 0.16, 0.23, null], "600 K": [0.16, 0.17, 0.23, null], "900 K": [0.18, 0.18, 0.24, null]}, "seebeck_mass_in_electron_masses": {"300 K": [0.14, 0.15, 0.17, null], "600 K": [0.15, 0.15, 0.17, null], "900 K": [0.15, 0.16, 0.17, null]}, "highest_power_factor_over_relaxation_time_1e10_W_per_m_K2_s": {"300 K": 1.5, "600 K": 4.1, "900 K": 7.3}, "doping_at_that_power_factor_per_cm3": {"300 K": 5e+18, "600 K": 1e+19, "900 K": 3e+19}, "seebeck_coefficient_at_that_power_factor_microvolt_per_K": {"300 K": -135, "600 K": -137, "900 K": -139}, "gap_of_these_bands_eV": 1.17}, "structure": {"cell": {"a": 4.067, "c": 39.796}, "sites": [["Mg", "3a", 0, 0, 0], ["In", "6c", 0, 0, 0.2366], ["Se", "6c", 0, 0, 0.1273], ["Se", "6c", 0, 0, 0.2994]], "relaxed_in": "r²SCAN+rVV10", "starting_structure": "a calculated one from the Materials Project"}, "ground_state": {"method": "r²SCAN+rVV10", "program": "dft", "energy_above_hull_meV_per_atom": 0, "magnetic_order": "none"}, "notes_on_the_results": {"notes": ["The bands are r²SCAN's, corrected by a fit to HSE06's own levels at 50 k-points. Near the edges the fit misses a point that is left out of it by about 1 meV, on average.", "The bands have a gap of 1.17 eV, against a gap of 0.76 eV in r²SCAN with spin–orbit coupling.", "The sums count the calculated bands' states within 1.2 eV of the band edges, with BoltzTraP2's limit on the Fermi function's argument (fd._FD_XMAX) set to 60. For the second set, our script finds the mean squared velocity at each energy in bins of 0.005 meV, on up to eight randomly shifted k-meshes.", "BoltzTraP2 interpolated the bands from 1,066 k-points that symmetry leaves distinct, and misses further points near the edges by about 1 meV. The crystal's lattice planes lie up to 13.3 Å apart, so each k-point near a band edge was put on a line of 16 across the zone, at right angles to those planes. As a check, the sums were repeated with lines of half as many, and with a Fourier series that is smoother from one line to the next, each time with other random shifts. That changes the given tables of Seebeck coefficients and conductivities by 1% or less, with a coefficient's size taken as at least 86 μV/K and at most 500.", "The undoped values hang on the gap, and the coefficient above all on the assumption that electrons and holes have the same relaxation time. At 600 and 900 K they hold only for a perfect crystal, since a real one's defects can outnumber so few carriers. At 300 K so few carriers cross the gap that they aren't given.", "A null Seebeck coefficient at one doping is where the Fermi level would lie over 0.5 eV beyond the gap, which wasn't calculated.", "The remaining notes are on the crystal's structure and ground state.", "At its size, the gap in r²SCAN+rVV10 is typically 20 to 40% too narrow, by our tests, and can be under half the real one."]}, "run_times": {"this_property": ["r²SCAN single point, 2 runs (7 atoms): 6 s (64 k-points) and 9 s (256 k-points) on 4 vCPUs (AMD EPYC).", "r²SCAN single point with band energies, 2 runs (7 atoms, 128 k-points): 9 s (bands at 14 k-points) and 15 s (bands at 88 k-points) on 4 vCPUs (AMD EPYC).", "r²SCAN+SOC single point with band energies, 4 runs (7 atoms, 98 k-points): from 6 s (bands at 12 k-points) to 22 s (bands at 96 k-points) on 16 vCPUs (AMD EPYC), summing to 49 s.", "r²SCAN+SOC single point with band energies (7 atoms, 98 k-points, bands at 4 k-points): 18 s on 4 vCPUs (AMD EPYC).", "Gaussian-process model of a hybrid's correction to the bands, 3 runs: 1 to 2 s each on 4 vCPUs (AMD EPYC), summing to 5 s.", "HSE06+SOC single point with band energies, 2 runs (7 atoms, 16 k-points, light settings): 1.8 min (bands at 20 k-points) and 2.2 min (bands at 26 k-points) on 16 vCPUs (AMD EPYC).", "r²SCAN+SOC single point with band energies, 7 runs (7 atoms, 98 k-points): from 20 s (bands at 134 k-points) to 22 s (bands at 135 k-points) on 16 vCPUs (Intel Xeon), summing to 2.5 min.", "BoltzTraP2, band interpolation and Boltzmann transport, 3 runs (7 atoms, 7 bands): from 33 s to 53 s (both of those: 1,066 irreducible k-points) on 4 vCPUs, summing to 2.0 min.", "Together these used 2.1 vCPU-hours."]}}